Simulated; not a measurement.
{"formula": "Ag2Ni2TeO6", "space_group": "C2/m", "property": "surface energy and band edges", "of": {"face": "(1 1 -1)", "termination": "O, with Ni at 0.28 Å beneath it as cut"}, "method": {"name": "r²SCAN+U (U = 2.4 eV on Ni) on a slab", "program": "dft"}, "notes": ["The cut breaks 12.4 Ni–O (2.09 to 2.10 Å) and 6.2 Ag–O (2.41 Å) bonds per nm², besides 3.1 Ag–Ag (2.90 Å) contacts, for the two new faces together.", "With a U, the d or f electrons at a face may have several states, and no other was sought.", "The slab is bare and stoichiometric. A learned potential (PET-OMat) chose its cut and starting positions, from which r²SCAN+U relaxed it.", "The values leave out spin–orbit coupling.", "The remaining notes are on the crystal's structure and ground state.", "In our tests on oxides of divalent Mn or Ni, the gap in r²SCAN with a U was mostly too narrow, by up to 1.8 eV.", "r²SCAN+U can choose the wrong magnetic order, or give one to a crystal that really has none."], "caution": "Some of these results are doubtful; see the notes after them.", "structure": {"cell": {"a": 5.278, "b": 9.008, "c": 6.411, "beta": 115.6}, "sites": [["Ag", "4g", 0, 0.3169, 0], ["Ni", "4h", 0, 0.3343, 0.5], ["Te", "2c", 0, 0, 0.5], ["O", "4i", 0.4061, 0, 0.6858], ["O", "8j", 0.0629, 0.158, 0.3205]], "relaxed_in": "r²SCAN+U (U = 2.4 eV on Ni)", "starting_structure": "a calculated one from the Alexandria database", "slab": {"atoms": 66, "thickness_A": 12.8, "surface_cell": {"a": 7.33, "b": 8.96, "gamma": 79.1}}}, "values": {"surface_energy_J_per_m2": null, "ionisation_energy_eV": null, "electron_affinity_eV": null}, "ground_state": {"method": "r²SCAN+U", "program": "dft", "energy_above_hull_meV_per_atom": 19, "magnetic_order": "antiferromagnetic"}, "notes_on_the_results": {"notes": ["More than 3.5 Å below the face, neighbouring atoms move 1.4 Å against each other as the slab relaxes, so it may no longer be a piece of this crystal. So its figures are unreliable, and none is given as a value."], "on_the_method": {"known_error": "None applies, since it gives no value."}}, "run_times": {"this_property": ["The learned potential PET-OMat, first guess at the structure, which DFT may not use (22 atoms): 10 s on 4 vCPUs (Intel Xeon).", "The learned potential PET-OMat, screening and relaxations of candidate slabs, 4 runs: from 2.2 min (at most 96 atoms, 1 face) to 10 min (at most 96 atoms, 8 faces) on 16 vCPUs (AMD EPYC), summing to 23 min.", "r²SCAN+U relaxation in a fixed cell, 4 runs (spin-polarised, cell with vacuum): from 56 s (44 atoms, 15 k-points, 6 steps) to 13 min (66 atoms, 12 k-points, 23 steps) on 16 vCPUs (Intel Xeon), summing to 24 min.", "r²SCAN+U single point, 8 runs (spin-polarised): from 45 s (22 atoms, 144 k-points) to 3.3 min (66 atoms, 16 k-points, cell with vacuum) on 16 vCPUs (Intel Xeon), summing to 14 min.", "r²SCAN+U single point with band energies, 2 runs (spin-polarised): 22 s (22 atoms, 75 k-points, bands at 1 k-point) and 5.2 min (66 atoms, 24 k-points, bands at 22 k-points, cell with vacuum) on 16 vCPUs (Intel Xeon).", "r²SCAN+U single point with band energies (22 atoms, 36 k-points, bands at 1 k-point, spin-polarised): 65 s on 4 vCPUs (Intel Xeon).", "HSE06 single point with band energies (22 atoms, 36 k-points, bands at 2 k-points, spin-polarised): 1.8 min on 16 vCPUs (Intel Xeon).", "HSE06 single point (44 atoms, 8 k-points, spin-polarised, cell with vacuum): 8.4 min on 16 vCPUs (Intel Xeon).", "Together these used 20 vCPU-hours.", "These runs were for 3 cuts of its faces together."]}}